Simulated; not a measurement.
{"formula": "K3Hg(NO2)4(NO3)", "space_group": "Pnma", "property": "band gap", "method": {"name": "HSE06, without phonons or spin–orbit coupling, but for the values that name the coupling", "program": "dft", "known_error": "In our tests on crystals other than halides to which it gave 4 to 6 eV, HSE06 missed 14 measured band gaps by 0.4 eV on average, nearly always too narrow, and 28 edges of absorption by as much, either way."}, "notes": ["The nitrite ion also absorbs light near 3.5 eV, by an excitation within the ion, which a band gap leaves out (in water at 354 nm: Holliman et al., 2017, Sci. Rep. 7, 11105).", "The change that spin–orbit coupling makes to the gap is from HSE06 made self-consistent with it."], "structure": {"cell": {"a": 12.07, "b": 10.631, "c": 9.317}, "sites": [["K", "4c", 0.0194, 0.25, 0.096], ["K", "8d", 0.1985, 0.502, 0.4401], ["Hg", "4c", 0.0928, 0.25, 0.6871], ["N", "4c", 0.2511, 0.25, 0.2399], ["N", "4c", 0.3409, 0.25, 0.6631], ["N", "4c", 0.4639, 0.25, 0.084], ["N", "8d", 0.0386, -0.0005, 0.7987], ["O", "4c", 0.0679, 0.25, 0.4232], ["O", "4c", 0.2977, 0.25, 0.3597], ["O", "4c", 0.4146, 0.25, 0.9669], ["O", "8d", 0.025, 0.0265, 0.67], ["O", "8d", 0.0798, 0.085, 0.8745], ["O", "8d", 0.2138, 0.6506, 0.1704], ["O", "8d", 0.2261, 0.1477, 0.1811]], "relaxed_in": "r²SCAN", "starting_structure": "a measured one from the Crystallography Open Database"}, "values": {"band_gap_eV": 4.23, "gap_type": "direct", "valence_top_at": "Γ", "conduction_bottom_at": "Γ", "least_direct_gap_eV": 4.23, "band_gap_with_spin_orbit_eV": 4.22, "least_direct_gap_with_spin_orbit_eV": 4.22}, "ground_state": {"method": "r²SCAN", "program": "dft", "energy_above_hull_meV_per_atom": 107, "band_gap_eV": 2.89, "band_gap_with_spin_orbit_eV": 2.88, "magnetic_order": "none"}, "run_times": {"this_property": ["HSE06 single point with band energies, 2 runs (80 atoms, 4 k-points): 56 s (bands at 1 k-point) and 98 s (bands at 6 k-points) on 32 vCPUs (Intel Xeon).", "HSE06+SOC single point with band energies (80 atoms, 4 k-points, bands at 1 k-point): 6.5 min on 32 vCPUs (Intel Xeon).", "Together these used 4.9 vCPU-hours."]}}